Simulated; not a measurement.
{"formula": "ScHf4Fe5", "space_group": "P4/mmm", "property": "Mössbauer parameters", "of": {"nucleus": "57Fe"}, "method": {"name": "r²SCAN", "program": "dft", "known_error": "In our tests its isomer shifts missed 37 measured ones by 0.07 mm/s on average, and its splittings were typically a quarter off, but far more in FeSi, FeP and FeSe and where d orbitals are nearly degenerate."}, "notes": ["The parameters are for atoms at rest. Velocities are for the γ ray of 14.41 keV. The splitting has the sign of eQVzz, for the excited level's tabulated quadrupole moment Q of +160 mb (Stone, IAEA, INDC(NDS)-0833, 2021). A site's number counts its element's sites in the structure's order.", "The isomer shift is against α-iron, at room temperature, from the density at the nucleus by a straight line that is fitted to the measured shifts of 37 sites.", "Spin–orbit coupling is left out, which can move the gradients at and beside Hf. In our tests it moved some heavy elements' by next to nothing, and Bi's in Bi₂Se₃ by over half.", "The remaining notes are on the crystal's structure and ground state.", "r²SCAN puts the magnetic metals Cr, Fe and Co too low in energy beside many of their compounds, so one that has been made can seem unstable, most of all where that element is among its competing phases."], "caution": "Some of these results are doubtful; see the notes after them.", "values": {"sites": {"Fe1": {"isomer_shift_mm_per_s": -0.14, "quadrupole_splitting_mm_per_s": -0.06, "Vzz_1e21_V_per_m2": -0.37, "asymmetry": 0, "Vzz_axis": "along c"}, "Fe2": {"isomer_shift_mm_per_s": -0.16, "quadrupole_splitting_mm_per_s": 0.08, "Vzz_1e21_V_per_m2": 0.49, "asymmetry": 0, "Vzz_axis": "along c"}, "Fe3": {"isomer_shift_mm_per_s": -0.14, "quadrupole_splitting_mm_per_s": -0.09, "Vzz_1e21_V_per_m2": -0.52, "asymmetry": 0, "Vzz_axis": "along c"}}, "mean_isomer_shift_mm_per_s": -0.15}, "structure": {"cell": {"a": 3.118, "c": 15.596}, "sites": [["Sc", "1a", 0, 0, 0], ["Hf", "2g", 0, 0, 0.1977], ["Hf", "2g", 0, 0, 0.3994], ["Fe", "1d", 0.5, 0.5, 0.5], ["Fe", "2h", 0.5, 0.5, 0.1046], ["Fe", "2h", 0.5, 0.5, 0.3018]], "relaxed_in": "r²SCAN", "starting_structure": "a calculated one from the Alexandria database"}, "ground_state": {"method": "r²SCAN", "program": "dft", "energy_above_hull_meV_per_atom": 112, "magnetic_order": "none"}, "notes_on_the_results": {"notes": ["At Fe1, a coarser mesh of k-points changes the quadrupole splitting by 0.01 mm/s.", "At Fe2, a coarser mesh of k-points changes the quadrupole splitting by 0.02 mm/s.", "At Fe3, a coarser mesh of k-points changes the quadrupole splitting by 0.02 mm/s.", "By Löwdin's projections, Fe1's d orbitals hold 6.97 electrons, and dxy + dx²−y² − (dxz + dyz)/2 − dz² is 0.00, with z along the axis of Vzz; Fe2's d orbitals hold 7.02 electrons, and dxy + dx²−y² − (dxz + dyz)/2 − dz² is −0.01, with z along the axis of Vzz; Fe3's d orbitals hold 6.98 electrons, and dxy + dx²−y² − (dxz + dyz)/2 − dz² is 0.00, with z along the axis of Vzz. These counts move charge from anions to cations, so they compare only between sites with like neighbours, and to about 0.03 electron. A positive imbalance makes Vzz more positive, but uneven p orbitals, which aren't counted, often outweigh it."]}, "run_times": {"this_property": ["r²SCAN single point with electric field gradients (10 atoms, 2,646 k-points): 29 s on 16 vCPUs (AMD EPYC).", "r²SCAN single point with electric field gradients (10 atoms, 1,200 k-points): 48 s on 4 vCPUs (AMD EPYC).", "r²SCAN single point (10 atoms, 576 k-points): 39 s on 4 vCPUs (AMD EPYC).", "Together these used 14 vCPU-minutes."]}}